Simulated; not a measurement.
{"formula": "Sc6Fe2Rh", "space_group": "Immm", "property": "electric field gradients and quadrupole couplings", "method": {"name": "r²SCAN", "program": "dft", "known_error": "In our tests on 74 crystals, none a known magnet or with a U, 83 quadrupole couplings lay typically 10% from the measured ones, but small ones can be far off, and in four salts with nearly degenerate d orbitals Fe's Mössbauer splittings were mostly 1.6 to 3 times too large."}, "notes": ["The gradients are for atoms at rest. Vzz is the tensor's principal value of largest size. A coupling is the size of eQVzz/h, for the isotope's tabulated quadrupole moment Q (Stone, IAEA, INDC(NDS)-0833, 2021). A site's number counts its element's sites in the structure's order.", "The remaining notes are on the crystal's structure and ground state.", "r²SCAN puts the magnetic metals Cr, Fe and Co too low in energy beside many of their compounds, so one that has been made can seem unstable, most of all where that element is among its competing phases.", "r²SCAN can give a metal moments that are too large, or that the real one lacks, and can choose the wrong order."], "caution": "Some of these results are doubtful; see the notes after them.", "values": {"sites": {"Sc1": {"Vzz_1e21_V_per_m2": 1.3, "asymmetry": 0.99, "isotope": "45Sc", "quadrupole_coupling_size_MHz": 6.89, "highest_NQR_line_MHz": 1.32}, "Sc2": {"Vzz_1e21_V_per_m2": -3.22, "asymmetry": 0.39, "Vzz_axis": "towards a neighbouring Fe", "isotope": "45Sc", "quadrupole_coupling_size_MHz": 17.1, "highest_NQR_line_MHz": 3.61}, "Sc3": {"Vzz_1e21_V_per_m2": 1.95, "asymmetry": 0.95, "Vzz_axis": "at 86° to its shortest bond (to Rh)", "isotope": "45Sc", "quadrupole_coupling_size_MHz": 10.4, "highest_NQR_line_MHz": 2.01}, "Fe1": {"Vzz_1e21_V_per_m2": 4.36, "asymmetry": 0.31}, "Fe2": {"Vzz_1e21_V_per_m2": -2.12, "asymmetry": 0.2}, "Rh1": {"Vzz_1e21_V_per_m2": 2.0, "asymmetry": 0.75}, "Rh2": {"Vzz_1e21_V_per_m2": -21.8, "asymmetry": 0.8}}}, "structure": {"cell": {"a": 8.694, "b": 8.73, "c": 9.222}, "sites": [["Sc", "8l", 0, 0.1767, 0.2061], ["Sc", "8m", 0.3237, 0, 0.2585], ["Sc", "8n", 0.3085, 0.2653, 0], ["Fe", "4e", 0.1333, 0, 0], ["Fe", "4g", 0, 0.3791, 0], ["Rh", "2b", 0, 0.5, 0.5], ["Rh", "2c", 0.5, 0.5, 0]], "relaxed_in": "r²SCAN", "starting_structure": "a calculated one from the Alexandria database"}, "ground_state": {"method": "r²SCAN", "program": "dft", "energy_above_hull_meV_per_atom": 85, "magnetic_order": "antiferromagnetic"}, "notes_on_the_results": {"notes": ["At Fe1, Fe2, Rh1 and Rh2, a coarser mesh of k-points may change the gradient by up to a quarter, or by 0.04 × 10²¹ V/m² where it is small.", "The gradients are those of the magnetic state, whose order, uneven filling of the orbitals or slight distortion can give a site a gradient or an asymmetry that the structure's symmetry forbids. Where it makes a site's atoms differ, the largest is given. Vzz runs from −3.22 to −2.45 at Sc2. An NQR line leaves out the hyperfine field of that order, which would split it.", "Where the asymmetry is near 1, Vzz's sign and axis say little.", "The remaining notes are on the crystal's structure and ground state.", "In its magnetic order, a distortion strains the crystal by up to 0.7% and shifts atoms by up to 0.03 Å, which is averaged out in the structure that is given."]}, "run_times": {"this_property": ["r²SCAN single point with electric field gradients, 2 runs (36 atoms, spin-polarised): 2.4 min (96 k-points) and 7.7 min (144 k-points) on 16 vCPUs."]}}